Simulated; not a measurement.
{"title": "H• breaking the Si–Ge back bond of (*Ge)₂(*GeH)SiH, from the Si side, on Si(100)-(2×1), with one H on each dimer atom", "sort": "a radical's attack on a back bond", "process": "chemical etching, by neutral molecules or atoms in a vacuum, with no ions, light or solvent", "equation": "(*Ge)₂(*GeH)SiH + H(g) → (*Ge)(*GeH)SiH₂ + *Ge•", "notation": "A star marks an atom that is bound to the rest of the solid, a dot a dangling bond, and (g) one molecule or atom in the gas.", "surface": "Si(100)-(2×1), with one H on each dimer atom. Ge took the place of three of the Si atoms that bind the reacting atom to the solid.", "molecules": ["H, hydrogen atom"], "series": [{"series": "A radical breaks one of a surface atom's bonds (the etchant: H; the surface: Si(100)-(2×1), with one H on each dimer atom; the site: 1; the atom's end groups: H; the atom's bonds to the solid: 3; the atom that the radical attacks: the reacting one; the atom's replaced neighbours: 3 Ge; the kind of bond: one to the solid)", "what_changes": "the bond", "here": "to *Ge (a back bond)"}, {"series": "A radical breaks one of a surface atom's bonds (the etchant: H; the surface: Si(100)-(2×1), with one H on each dimer atom; the site: 1; the atom's end groups: H; the atom's bonds to the solid: 3; the atom that the radical attacks: the reacting one; the kind of bond: one to the solid)", "what_changes": "the atom's replaced neighbours, and where an atom has unlike bonds the one that breaks", "here": "3 Ge, bond to *Ge (a back bond)"}], "method": {"slab": "The slab was cut from the bulk crystal, with 7 atomic layers and an H-capped back. The lowest 2 layers and their H are held. For this record DFT relaxed all but the 32 held atoms of the slab's 80 (Ge₃Si₅₃H₂₄), in a periodic cell of 10.87 by 10.87 Å at 90° (1.18 nm²) that is 25 Å high.", "dft": "Plane-wave PAW DFT, with a cutoff of 510 eV (around which the plane waves fade out), a 2×2 mesh of k-points shifted from Γ by 0.5 and 0.5 of a step, Gaussian smearing of 0.01 eV and a dipole correction. Each gas is one molecule in a box, at the same cutoff. Structures were converged on r²SCAN+rVV10's own forces, to 0.03 eV/Å unless a doubt says otherwise, by our optimiser, in which a learned potential only chooses the next point. Each energy is then a single point with a search for lower electronic states, magnetic ones included. The values in HSE06-D3(BJ), rev-vdW-DF2 and RPBE are such single points on r²SCAN+rVV10's structures, and not those methods' own minima or saddles. RPBE has no dispersion term, so can put a state that dispersion binds, as it does a large adsorbed molecule, far too high.", "search": "Paths were searched with the potential PET-MAD (PET-MAD-S 1.6, learned from r²SCAN without spin), with D3(BJ) added. From 2 choices of reacting atoms it relaxed 80 poses with the bonds half made, tried to climb from 4 of them to saddles, and drove the bonds from 26 other starts, and found 0 paths. The lowest paths, if any, were then tried in DFT. A lower path, or another reaction altogether, may exist. Any barrier between the gas and the path's start wasn't searched for in DFT. Beside those counts, a second search from 23 new starts, with another learned potential, offered DFT no further path. Paths that begin after some other reaction were refused. The lowest product was also sought by a second search, from new starts. Products with no other broken bond were also sought from every side of the bond. The searches for paths gave DFT none of this step. In a further try DFT led the etchant to the bond along 5 open lines, which PET-MAD had helped to choose. On a line, one of the etchant's atoms was held near points 0.2 Å apart while the rest relaxed roughly, and was then let go. Saddles were sought freely from the humps of any line that ended as asked. Of 5 starts, 2 gave the step's new bonds with no other change, and 3 took the etchant to another atom or bond. The path that is given came from that try.", "clusters": "A value “on a cluster” is the slab's in HSE06-D3(BJ), plus the named method's less HSE06-D3(BJ)'s on H17Ge3Si6, which is cut from each structure around the reacting atoms, with H on its 12 cut bonds. A gas is its own cluster. Those runs are the DFT code's, all-electron and scalar-relativistic, with the functionals in x2c-TZVPPall with added diffuse functions, and with no counterpoise correction. CCSD(T) is on restricted Hartree–Fock orbitals, with a frozen core and frozen natural orbitals, in x2c-TZVPPall, and MP2 adds the step to x2c-QZVPPall with diffuse functions, without extrapolating. Whatever the cluster leaves out, such as most of a molecule's binding by dispersion, stays the hybrid's. As a test of the cut, the change from r²SCAN+rVV10 to HSE06-D3(BJ) in the reaction energy differs by 0.00 eV between cluster and slab, or 0% of that value.", "zero_point_terms": "They are harmonic, from the vibrations of 11 atoms at and around the reacting bonds, with all the others held.", "warnings": "The optimiser's points go through the program's interface for dynamics, which can warn of a trajectory's energy whenever the search jumps to an unrelated structure. A real change of electronic state at a given structure shows against its single point, and is then listed as a doubt."}, "known_errors": ["For five abstractions of H from silanes and germane by H or Br atoms in the gas, whose measured activation energies are 0.03 to 0.22 eV, r²SCAN+rVV10 and HSE06-D3(BJ) gave no barrier, and CCSD(T) on r²SCAN+rVV10's paths was 67% too low, so all missed our mark. The highest step of one atom's removal didn't predict the measured activation energies of eight whole etches of Si and SiO₂, and missed our mark. Three of those, all by halogens or their atoms, had a stage for which no path to a stable product was found, and the other five were off by 0.8 eV on average (about 80%).", "In a random 44 steps with a whole barrier, a harder search from another seed moved that by a mean 0.04 eV (3%), and lowered no highest saddle by over 0.05 eV, but in two it found only a barrier 0.3 or 0.5 eV (5 or 48%) higher. Of eight with a partial or stray path, it lowered one by 1.05 eV (75% of those barriers' mean). Of 11 with no barrier, it gave a saddle in one. ", "Energies are electronic ones, extrapolated to no smearing, with no zero-point, thermal or entropy terms and no spin–orbit coupling. They hold for this slab and coverage, and the slab's size wasn't varied for this case."], "doubts": ["Semilocal DFT spreads an unpaired electron too widely, which usually lowers a radical's barriers, and can remove them.", "This is the flat monohydride, whereas a wafer that was last cleaned in HF is rougher and richer in H."], "reacting_bonds": {"mechanism_searched": "The radical binds to the reacting Si atom, and the bond parts. An attack on the bond's other atom is another step.", "site_and_mechanism": "directly", "bonds_to_form": ["Si49–H81"], "bonds_to_break": ["Si49–Ge48"]}, "outcome": "No barrier was found along this path. DFT followed it to the reacted state. It starts 0.06 eV below the reactants apart, with the gas's nearest atom 2.4 Å from one of the surface's. The etchant was led in along one line, and was let go 1.8 Å from the atom at which it was aimed. From any point to a later one the energy rose by no more than 0.01 eV. A free etchant may well be drawn to another atom first.", "values": [{"quantity": "barrier from the path's start to its end", "definition": "No saddle was found, in r²SCAN+rVV10. The other methods didn't test that.", "eV": {"r²SCAN+rVV10": 0.0}}, {"quantity": "reaction energy", "definition": "The energy of the path's end less that of the reactants apart. It's negative where the step releases energy. The product is the minimum in which this path ends, and may not be the lowest.", "eV": {"r²SCAN+rVV10": -1.16, "CCSD(T) on a cluster": -1.06, "HSE06-D3(BJ)": -1.07, "rev-vdW-DF2": -1.28, "RPBE": -1.08, "ωB97M-V on a cluster": -1.17}, "agreement": "The slab's 3 methods with dispersion agree on the sign, and span 0.21 eV, or 18% of r²SCAN+rVV10's value. RPBE, without dispersion, has the same sign as r²SCAN+rVV10.", "zero_point_term_to_add_eV": {"r²SCAN+rVV10": 0.19}}], "notes": ["A separate search over sites and conformers found no product of this equation alone that lies more than 0.05 eV below this path's."], "states": {"about": "All of these are r²SCAN+rVV10's, unless a key names another method. An atom's number is its place in the cell, and a bonded neighbour is any atom within about 1.3 times the sum of the covalent radii, which at a saddle can be a mere contact. Energies count from the surface before the step, with any arriving gas far away. Stiff vibrations are the harmonic ones above 1300 cm⁻¹, of the atoms around the reacting bonds alone. Bader's charges are left out where their basins were doubtful, and on a slab with covalent bonds between like atoms, where their signs can mislead. Löwdin's are on another scale, and are too positive by the electrons that their orbitals miss, as their mean shows. Atoms' moments are Hirshfeld's. A slab's gap and edges are those of the whole thin slab at its k-points, surface states and underside included, so they aren't the material's own. Those points omit Γ, so they can overstate even the slab's gap, and serve only to compare states. The dipole is the whole cell's, and is positive where its positive end is on top.", "in_order": [{"state": "the surface before the step", "is": "a minimum", "lengths_Å": {"Si49–Ge48": 2.38}, "stiff_vibrations_per_cm": [2065, 2159, 2164], "bonded_neighbours_Å": {"Ge48": "Si49 2.38, Si56 2.39, Si36 2.39, Si33 2.41", "Si49": "H73 1.49, Ge48 2.38, Ge41 2.38, Ge52 2.44"}, "loewdin_charges_e": {"Ge48": -0.1, "Si49": 0.23, "mean of all atoms": 0.04}, "gap_eV": {"r²SCAN+rVV10": 1.69, "HSE06-D3(BJ)": 2.12}, "band_edges_from_the_vacuum_eV": {"r²SCAN+rVV10": {"highest_filled": -5.19, "lowest_empty": -3.5}, "HSE06-D3(BJ)": {"highest_filled": -5.43, "lowest_empty": -3.31}}, "dipole_e_Å": 0.04}, {"state": "the arriving gas", "is": "an atom of H", "bonded_neighbours_Å": {"H81": "none"}, "loewdin_charges_e": {"H81": 0.0, "mean of all atoms": 0.0}, "moments_muB": {"molecule": 1.0, "H81": 1.0}}, {"state": "the path's start", "is": "no minimum, but the outer end of the line along which the etchant was led", "energy_eV": -0.06, "lengths_Å": {"Si49–H81": 3.41, "Si49–Ge48": 2.38}}, {"state": "the path's end", "is": "a minimum", "energy_eV": -1.16, "lengths_Å": {"Si49–H81": 1.5, "Si49–Ge48": 3.29}, "stiff_vibrations_per_cm": [2055, 2121, 2162, 2183], "bonded_neighbours_Å": {"Ge48": "Si36 2.37, Si33 2.38, Si56 2.38", "Si49": "H73 1.49, H81 1.50, Ge52 2.42, Ge41 2.43", "H81": "Si49 1.50"}, "loewdin_charges_e": {"Ge48": -0.08, "Si49": 0.31, "H81": -0.07, "mean of all atoms": 0.04}, "moments_muB": {"cell": 1.0, "Ge48": 0.46}, "gap_eV": {"r²SCAN+rVV10": 0.7, "HSE06-D3(BJ)": 1.04}, "dipole_e_Å": 0.02}]}, "structures": {"about": "Positions in Å of the reacting groups and the atoms that hold them, with the vacuum along +z. The minima and saddles are r²SCAN+rVV10's. The slab is periodic in its plane, so two bonded atoms may be printed a cell apart.", "the path's start": "Si33 -0.02 5.45 12.47; Si36 2.73 2.70 12.24; Ge41 4.15 6.74 13.76; Ge48 1.42 4.00 13.76; Si49 3.22 4.93 15.01; Ge52 4.95 3.20 14.99; Si56 0.49 2.17 14.98; H73 2.85 5.30 16.40; H81 4.54 5.81 18.03", "the path's end": "Si33 -0.05 5.47 12.43; Si36 2.76 2.72 12.23; Ge41 4.14 6.68 13.83; Ge48 1.35 3.99 13.66; Si49 3.77 5.07 15.61; Ge52 5.08 3.11 15.05; Si56 0.50 2.19 14.97; H73 2.43 4.85 16.20; H81 4.59 5.66 16.72"}, "run_times": ["r²SCAN+rVV10 relaxation, with the learned potential PET-MAD choosing the steps, 5 runs (80 to 81 atoms): 27 to 313 s each on 16 vCPUs (AMD EPYC, Intel Xeon 6975P-C).", "r²SCAN+rVV10 single point, with a search for lower electronic states, 9 runs (80 to 81 atoms): 71 to 281 s each on 16 vCPUs (AMD EPYC, Intel Xeon).", "search for the step's paths with the learned potential PET-MAD and D3(BJ), 2 runs (81 atoms): 299 to 3,258 s each on 16 vCPUs (AMD EPYC).", "starts for a second search with the learned potential PET-MAD and D3(BJ), 2 runs (81 atoms): 77 to 95 s each on 8 vCPUs (Intel Xeon).", "searches for saddles and their ends with a learned potential, and not DFT, 2 runs (81 atoms): 24 to 37 s each on one shared H100.", "search for the lowest product with the learned potential PET-MAD and D3(BJ) (81 atoms): 179 s on 16 vCPUs (AMD EPYC).", "r²SCAN+rVV10 relaxation of a molecule in the DFT code, with the learned potential PET-MAD choosing the steps (1 atoms): 36 s on 8 vCPUs (AMD EPYC).", "r²SCAN+rVV10 single point of a molecule in the DFT code, with a search for lower electronic states (1 atoms): 39 s on 8 vCPUs (AMD EPYC).", "r²SCAN+rVV10 search for saddles and their ends in the DFT code, with the learned potential PET-MAD choosing the steps (81 atoms): 592 s on 16 vCPUs (Intel Xeon).", "rev-vdW-DF2 single point of a molecule in the DFT code, with a search for lower electronic states (1 atoms): 11 s on 8 vCPUs (AMD EPYC).", "RPBE single point of a molecule in the DFT code, with a search for lower electronic states (1 atoms): 8 s on 8 vCPUs (AMD EPYC).", "HSE06-D3(BJ) single point of a molecule in the DFT code, with a search for lower electronic states (1 atoms): 8 s on 8 vCPUs (AMD EPYC).", "rev-vdW-DF2 single point, with a search for lower electronic states, 3 runs (80 to 81 atoms): 41 to 134 s each on 16 vCPUs (AMD EPYC, Intel Xeon).", "RPBE single point, with a search for lower electronic states, 3 runs (80 to 81 atoms): 48 to 123 s each on 16 vCPUs (AMD EPYC, Intel Xeon).", "HSE06-D3(BJ) single point, with a search for lower electronic states (80 atoms): 12 s on one H200.", "HSE06-D3(BJ) single point, with a search for lower electronic states (81 atoms): 253 s on 16 vCPUs (AMD EPYC).", "r²SCAN+rVV10 force constants by finite differences in the DFT code, 4 runs (80 to 81 atoms): 418 to 1,008 s each on 16 vCPUs (AMD EPYC, Intel Xeon).", "r²SCAN+rVV10 force constants by finite differences in the DFT code (1 atoms): 29 s on 8 vCPUs (AMD EPYC).", "single points of a molecule or a capped cluster in HSE06-D3(BJ), ωB97M-V, r²SCAN+rVV10, in a triple-zeta basis, in the DFT code, 5 runs (1 to 29 atoms): 4 to 105 s each on 8 vCPUs (AMD EPYC, Intel Xeon).", "CCSD(T) of a molecule or a capped cluster in a triple-zeta basis, with MP2 in a quadruple-zeta one, in the DFT code, 4 runs (25 to 29 atoms): 174 to 2,225 s each on 32 vCPUs (AMD EPYC, Intel Xeon).", "CCSD(T) of a molecule or a capped cluster in a triple-zeta basis, with MP2 in a quadruple-zeta one, in the DFT code (1 atoms): 3 s on 8 vCPUs (AMD EPYC).", "search for open lines to the bond with the learned potential PET-MAD and D3(BJ) (81 atoms): 259 s on 16 vCPUs (AMD EPYC).", "r²SCAN+rVV10 search for a direct attack in the DFT code, with the learned potential PET-MAD choosing the steps, 5 runs (81 atoms): 303 to 1,108 s each on 16 vCPUs (AMD EPYC, Intel Xeon).", "first guesses at the step's saddles with the learned potential PET-MAD and D3(BJ) (81 atoms): 143 s on 16 vCPUs (AMD EPYC).", "relaxations with a learned potential, and not DFT (81 atoms): 16 s on one shared H100.", "checks of the proposed structures with the learned potential PET-MAD and D3(BJ) (81 atoms): 15 s on 8 vCPUs (Intel Xeon).", "search for an intact product with the learned potential PET-MAD and D3(BJ) (81 atoms): 258 s on 16 vCPUs (Intel Xeon).", "HSE06-D3(BJ) single point, with a search for lower electronic states (81 atoms): 15 s on one H100."]}